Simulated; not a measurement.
{"formula": "C7H3N4I", "space_group": "P2_1", "property": "spin–orbit splittings at the band edges", "method": {"name": "r²SCAN with spin–orbit coupling", "program": "dft", "known_error": "In our tests on 11 semiconductors with no atom heavier than tellurium, r²SCAN's split-off energies were typically 5% under the measured ones (in Carrier and Wei, arXiv:cond-mat/0403409), while its gaps are usually too narrow, and its spin splittings have had only one test against measurement (Sakano et al., arXiv:1205.3005)."}, "notes": ["The bands, and so the gap, were made self-consistent with spin–orbit coupling, with no atom moved.", "Coordinates of k are in the reciprocal axes of the conventional cell.", "The remaining notes are on the crystal's structure and ground state.", "In a crystal of molecules, the gap in r²SCAN+rVV10 was typically 35 to 45% narrower than by G₀W₀ in our tests."], "values": {"r²SCAN_gap_without_the_coupling_eV": 2.77, "r²SCAN_gap_with_the_coupling_eV": 2.75, "valence_top_at": "near k = (0.5, 0.04, −0.5)", "conduction_bottom_at": "near k = (0, 0.25, 0.5)", "valence_spin_splitting_meV": 11, "valence_spin_splitting_coefficient_α_eV_Å": 0.14, "conduction_spin_splitting_meV": 6}, "structure": {"cell": {"a": 4.292, "b": 6.9, "c": 13.168, "beta": 97.75}, "sites": [["C", "2a", 0.0119, 0, 0.271], ["C", "2a", 0.0267, 0.2507, 0.8596], ["C", "2a", 0.0865, 0.9267, 0.1771], ["C", "2a", 0.1728, 0.396, 0.6714], ["C", "2a", 0.2175, 0.1473, 0.8011], ["C", "2a", 0.3814, 0.9711, 0.8089], ["C", "2a", 0.3998, 0.8356, 0.8889], ["H", "2a", 0.0272, 0.6922, 0.0686], ["H", "2a", 0.1021, 0.1396, 0.2989], ["H", "2a", 0.2349, 0.0114, 0.1336], ["N", "2a", 0.2836, 0.2208, 0.7093], ["N", "2a", 0.4126, 0.7237, 0.9549], ["N", "2a", 0.4687, 0.449, 0.2745], ["N", "2a", 0.4769, 0.0972, 0.6651], ["I", "2a", 0.2983, 0.4913, 0.5334]], "relaxed_in": "r²SCAN+rVV10", "starting_structure": "a measured one from the Crystallography Open Database"}, "ground_state": {"method": "r²SCAN+rVV10", "program": "dft", "energy_above_hull_meV_per_atom": 418, "magnetic_order": "none"}, "notes_on_the_results": {"notes": ["Without the coupling, neither edge is a threefold level that lies clear of the other bands, so no split-off energy is given.", "Spins at the valence edge: the band's two branches lie 11 meV apart. The edge lies 0.038 Å⁻¹ from the zone-boundary point k = (0.5, 0, −0.5), where time reversal makes them meet, and 3.1 meV higher than the band there. Near that point they part by 2αk, with a linear coefficient α of 0.14 eV Å along [0 1 0], 0.05 roughly along [1 0 0], and next to nothing at right angles to both. The spins point towards the point or away from it, in a radial pattern, one way where k lies roughly along [1 0 0] and the other way where it lies across that. Their component along any one axis makes up at most 88% of their squared length, with each direction of k weighted by its splitting squared. Rashba's pattern makes up 3% of the spins' squared length, with the same weights.", "Spins at the conduction edge: the band's two branches lie 6.0 meV apart. The edge is a valley away from the k-points at which time reversal makes them meet, so it has no linear coefficient."]}, "run_times": {"this_property": ["r²SCAN single point (30 atoms, 30 k-points): 49 s on 4 vCPUs (Intel Xeon).", "r²SCAN single point (30 atoms, 112 k-points): 11 s on 16 vCPUs (AMD EPYC).", "r²SCAN single point with band energies, 3 runs (30 atoms, 30 k-points): from 7 s (bands at 19 k-points) to 11 s (bands at 85 k-points) on 16 vCPUs (AMD EPYC), summing to 27 s.", "r²SCAN+SOC single point with band energies (30 atoms, 30 k-points, with a search for the band edges over many further k-points): 98 s on 16 vCPUs (Intel Xeon).", "Together these used 40 vCPU-minutes."]}}